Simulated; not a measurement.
{"formula": "V5GaB2", "space_group": "I4/mcm", "property": "orbital make-up of the electronic states", "method": {"name": "r²SCAN, with Löwdin's projections of the states", "program": "our DFT code", "known_error": "In our tests on 61 crystals, our DFT code and VASP agreed within 0.05 eV on a centre and 1 point on a share nine times in ten, but another choice of orbitals often changes a share by 10 to 60% of itself, and typically moves a centre by 0.1 eV, or by 0.3 for an early metal's d and 0.7 for a metal's p."}, "notes": ["Our DFT code projects the states on free atoms' orbitals, made orthogonal by Löwdin's method, and our own script averages over energy, so counts and shares are approximate.", "A shell's centre is the mean energy of the middle 80% of its filled states, over all its element's atoms, and its marks are the means around their 10% and 90% points. Its count includes its share of the bonds, so a formally empty shell has one too.", "Energies are from the Fermi level, and states are counted down to −17 eV. A shell may have gaps between its marks, so its centre is a mean and needn't be a level. Weight in a distant band can pull a mark far out, and the centre too.", "Densities of states are of both spins, and are converged to about 5%, except beside narrow peaks and in dips. Those at the Fermi level are averaged over about 0.1 eV, so beside a steep edge they take in its tail.", "The rest of the states lies in shells that aren't named, such as most elements' outer s, or in no orbital, as between the atoms. Most metals' empty p shells aren't projected on, so their neighbours' counts and shares take in part of that weight."], "values": {"filled_shells": {"V 3d": {"electrons_per_atom": 3.9, "centre_eV": -1.63, "lower_mark_eV": -4.6, "upper_mark_eV": -0.4}, "Ga 4s": {"electrons_per_atom": 1.2, "centre_eV": -7.07, "lower_mark_eV": -7.9, "upper_mark_eV": -4.0}, "Ga 4p": {"electrons_per_atom": 2.7, "centre_eV": -2.45, "lower_mark_eV": -5.0, "upper_mark_eV": -1.0}, "B 2p": {"electrons_per_atom": 2.7, "centre_eV": -3.38, "lower_mark_eV": -6.6, "upper_mark_eV": -1.6}}, "states_at_the_fermi_level_per_eV_per_atom": 0.48, "mean_states_per_eV_per_atom_in_ranges_from_the_fermi_level": {"−1.5 to 0 eV": 1.03, "−0.3 to 0 eV": 0.55, "0 to 0.3 eV": 0.53, "0 to 1.5 eV": 0.55}, "shares_at_the_fermi_level_percent": {"V 3d": 90, "B 2p": 3, "Ga 4p": 1, "the rest": 5}, "states_at_the_fermi_level_per_eV_per_atom_of_its_element": {"V 3d": 0.69, "Ga 4s": 0.008, "Ga 4p": 0.056, "B 2p": 0.056}}, "structure": {"cell": {"a": 5.797, "c": 10.882}, "sites": [["V", "4c", 0, 0, 0], ["V", "16l", 0.1702, 0.6702, 0.1328], ["Ga", "4a", 0, 0, 0.25], ["B", "8h", 0.384, 0.884, 0]], "relaxed_in": "r²SCAN", "starting_structure": "a calculated one from the Alexandria database"}, "ground_state": {"method": "r²SCAN", "program": "our DFT code", "energy_above_hull_meV_per_atom": 46, "magnetic_order": "none"}, "notes_on_the_results": {"notes": ["Within 1.5 eV of the Fermi level the density of states, per eV and atom and averaged over about 0.1 eV, is highest (1.50) at −1.00 eV. It stays above half of that from −1.43 to −0.28 eV. Within 1.5 eV of the Fermi level it is lowest (0.29) at +0.50 eV."]}, "run_times": {"this_property": ["Our DFT code, r²SCAN single point with density of states (16 atoms, 7×7×7 k-mesh, 13×13×13 k-mesh for the density of states): 24 s on 16 vCPUs (AMD EPYC)."]}}